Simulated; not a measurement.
{"layers_of": "acac", "formula": "C5H7O2", "series": "Only the coverage changes.", "abbreviations": {"acac": "acetylacetonate, C5H7O2"}, "face": "Ir(211)", "about": "Part of a network of reactions for the thermal atomic layer deposition of Ir on itself. The slab was cut from the crystal at rev-vdW-DF2's lattice (a = 3.859 Å), and is 8.5 Å thick, with its lowest 50% of atoms held. It has (111) terraces three atoms wide, between (100) steps. In rev-vdW-DF2's tests of this slab with Cl, CO and an adatom, a finer k-mesh than the energies' moved an energy of adsorption by up to 0.008 eV (0.4%), a wider cell (where the site was the same) by 0.009 eV (0.5%), and more held layers by 0.02 eV (1.2%), where the percentages are of those energies' mean size.", "method": "Plane-wave PAW DFT in our DFT code. rev-vdW-DF2 made the structures and vibrations, from starts that learned potentials proposed, and r²SCAN+rVV10, optB88-vdW and RPBE are single points on those structures. optB88-vdW is close kin to rev-vdW-DF2, so their agreement shows little. RPBE has no dispersion, so it binds large fragments too weakly, to the slab and to each other. A star marks what is adsorbed. Energies are electronic, with no zero-point energy unless they say so. PET-MAD ran with D3 dispersion. The slab is Ir72, with its lowest 36 atoms held, in a cell of 1.09 nm² by 30 Å, with a dipole correction. Its k-mesh is 2×2 shifted for structures and 3×3 shifted for energies, which are extrapolated from a Gaussian smearing of 0.2 eV. Each energy had a search for lower electronic states. rev-vdW-DF2's also tested for a magnet, and the other methods have spin only where it found one. Each layer is the lowest that was found with every copy whole and touching the slab, and with no atom of the slab over about 1.8 Å from its site. It has to repeat with the cell, so an order that doesn't fit is missed. Copies may not come within bonding distance, of about 1.25 single bonds, except by metal, Si or B atoms, or as bare P. Nothing here tests a layer against breaking up, or against a compound of the film. The cell holds only a few copies, and some counts can't pack evenly in it. So where the binding jumps, and by how much, depends on the cell as well as on the ligand. ", "known_errors": ["Against 9 binding energies of H, O and small molecules on Ru, Rh and Ir, derived from measurements, the mean absolute error was 0.33 eV (29% of the mean size) in rev-vdW-DF2, 0.49 (43%) in r²SCAN+rVV10, 0.33 (29%) in optB88-vdW and 0.29 (25%) in RPBE. In rev-vdW-DF2, all of them were too strong. RPBE's error is mostly that of NH₃ and two alkanes, which it binds too weakly or not at all. In rev-vdW-DF2, 7 differences between them of over 0.2 eV (0.61 on average) were 25% off, and 100% had the right sign. So rev-vdW-DF2 missed our pass mark (0.2 eV and 25%, with differences under 50% off and 85% right in sign). Trends between faces are barely tested. No measured case had a halogen, a precursor or a large ligand, or was on Mo or a compound.", "Against the 7 densest layers seen in vacuum on Ru and Rh, the mean absolute error was 0.10 of a layer (17% of the mean size) in rev-vdW-DF2, 0.14 (23%) in r²SCAN+rVV10, 0.10 (17%) in optB88-vdW and 0.08 (14%) in RPBE. Ours end where one more molecule binds by under 30 kT, partly at assumed temperatures, and Cl's and Br's were 56% and 31% too dense in rev-vdW-DF2, though slow sticking may limit the measured ones. Against 2 measured falls of binding with coverage on Ru, the mean absolute error was 0.18 eV (41% of the mean size) in rev-vdW-DF2, 0.15 (34%) in r²SCAN+rVV10, 0.18 (40%) in optB88-vdW and 0.07 (16%) in RPBE. So rev-vdW-DF2 met our pass mark (20% in the layers, and 0.2 eV and 50% in the falls). No measured case was of a large ligand, or on Mo or a compound.", "For 42 random fragments and faces, a search twice as long from another seed differed by 0.010 eV a copy on average over 216 counts (4% of their mean change with coverage), and 0.24 at worst, where no atom of the slab had moved by over 0.8 Å. Where one had, it was 0.037 eV a copy on average over 69 counts (11% of their mean change with coverage), and 0.23 at worst.", "In 54 random cases with no spin in the narrower cells, VASP's r²SCAN+rVV10 gave the changes in a copy's mean energy with coverage within 0.011 eV of this program's on average (2.4% of their mean size), and 0.05 eV at worst."], "search": "At each count the learned potential PET-MAD began 80 to 96 relaxations, of ordered and random arrangements and of changes to the lowest. Another learned potential also ranked the lowest, with short anneals. DFT relaxed up to 4 of each count, and a lower one may exist.", "reaction": "5 CH4(g) + 2 H2O(g) → acac* + 8.5 H2(g)", "how_to_read": "A further copy's energy is the mean for those added since the row before. Structures have z from the clean slab's highest atom, and leave out H. Distances between copies leave out H.", "clean_face_in_rev-vdW-DF2": {"sides_Å": [[10.57, 0.0], [-2.11, 10.35]], "repeats_of_its_smallest_cell": 6, "work_function_eV": 5.53, "highest_atoms_Å": "Ir 5.99 0.87 -2.24; Ir 5.99 9.50 -2.24; Ir 3.88 2.59 -2.25; Ir 8.11 7.77 -2.24; Ir -0.35 6.05 -2.25; Ir 1.77 4.32 -2.24; Ir 0.00 8.63 -1.35; Ir 2.11 6.90 -1.35; Ir 0.00 0.00 -1.35; Ir 4.23 5.18 -1.35; Ir 6.34 3.45 -1.35; Ir 8.45 1.72 -1.35; Ir 2.45 9.48 -0.72; Ir 4.57 7.75 -0.72; Ir 2.45 0.85 -0.72; Ir 6.68 6.03 -0.72; Ir 8.79 4.30 -0.72; Ir 0.34 2.57 -0.72; Ir 4.87 1.65 0.00; Ir 6.98 -0.08 0.00; Ir 2.76 3.38 0.00; Ir 6.98 8.55 0.00; Ir -1.47 6.83 0.00; Ir 0.64 5.10 0.00"}, "layers": [{"copies": 1, "per_nm²": 0.9, "each_further_copy_eV": {"rev-vdW-DF2": 3.18, "r²SCAN+rVV10": 3.51, "optB88-vdW": 3.1, "RPBE": 5.29, "range": "2.19 eV, 58% of their mean size (0.41 eV without RPBE)", "signs": "agree"}, "in_rev-vdW-DF2": {"copies_by_their_bonds": {"C to 1 Ir (×2); O to 1 Ir (×2)": 1}, "bonds_to_the_slab_Å": {"C–Ir": "2.11 to 2.15", "O–Ir": "2.01 to 2.10"}, "mean_bader_charge_e": -0.51, "work_function_eV": 4.44, "largest_move_of_a_slab_atom_Å": 0.08, "structure_Å": "C 7.55 6.86 4.11; C 7.76 7.33 2.71; O 8.82 6.97 2.13; C 6.71 8.14 2.08; C 6.88 9.61 1.90; C 8.09 10.35 2.39; O 5.73 10.35 1.90"}}, {"copies": 2, "per_nm²": 1.8, "each_further_copy_eV": {"rev-vdW-DF2": 3.29, "r²SCAN+rVV10": 3.63, "optB88-vdW": 3.16, "RPBE": 5.53, "range": "2.37 eV, 61% of their mean size (0.47 eV without RPBE)", "signs": "agree"}, "mean_of_all_copies_eV": {"rev-vdW-DF2": 3.24, "r²SCAN+rVV10": 3.57, "optB88-vdW": 3.13, "RPBE": 5.41}, "in_rev-vdW-DF2": {"copies_by_their_bonds": {"C to 1 Ir (×2); O to 1 Ir (×2)": 2}, "bonds_to_the_slab_Å": {"C–Ir": "2.12 to 2.14", "O–Ir": "2.02 to 2.09"}, "to_the_nearest_other_copy_Å": "3.32", "mean_bader_charge_e": -0.57, "work_function_eV": 3.86, "largest_move_of_a_slab_atom_Å": 0.09, "structure_Å": "C -1.20 5.28 4.08; C -0.73 5.61 2.70; O -1.28 6.59 2.13; C 0.30 4.77 2.09; C 1.70 5.24 1.89; C 2.17 6.58 2.38; O 2.67 4.28 1.90; C 5.40 8.50 4.08; C 5.64 9.04 2.70; O 6.71 8.69 2.13; C 4.61 9.87 2.09; C 4.79 11.34 1.89; C 6.02 12.06 2.38; O 3.66 12.10 1.90"}}, {"copies": 3, "per_nm²": 2.7, "each_further_copy_eV": {"rev-vdW-DF2": 4.34, "r²SCAN+rVV10": 4.69, "optB88-vdW": 4.05, "RPBE": 7.08, "range": "3.03 eV, 60% of their mean size (0.64 eV without RPBE)", "signs": "agree"}, "mean_of_all_copies_eV": {"rev-vdW-DF2": 3.6, "r²SCAN+rVV10": 3.94, "optB88-vdW": 3.44, "RPBE": 5.97}, "in_rev-vdW-DF2": {"copies_by_their_bonds": {"C to 1 Ir (×2); O to 1 Ir (×2)": 2, "C to 1 Ir (×2); O to 1 Ir": 1}, "bonds_to_the_slab_Å": {"C–Ir": "2.11 to 2.33", "O–Ir": "1.99 to 2.21"}, "to_the_nearest_other_copy_Å": "2.89 to 3.17", "mean_bader_charge_e": -0.5, "work_function_eV": 4.12, "largest_move_of_a_slab_atom_Å": 0.14, "structure_Å": "C 5.12 7.01 3.74; C 5.33 7.50 2.34; O 4.40 7.37 1.51; C 6.62 8.13 2.06; C 6.76 9.60 1.94; C 7.98 10.27 2.51; O 5.65 10.38 1.92; C 5.06 -0.50 3.58; C 5.36 0.94 3.25; O 6.23 1.56 3.85; C 4.44 1.55 2.25; C 4.41 2.97 2.02; C 5.54 3.89 2.34; O 3.19 3.58 1.97; C -1.35 3.28 3.62; C -1.09 3.89 2.28; O -1.99 3.79 1.41; C 0.17 4.61 2.07; C 0.16 6.08 2.01; C 1.32 6.85 2.57; O -1.02 6.75 2.00"}}, {"copies": 4, "per_nm²": 3.7, "each_further_copy_eV": {"rev-vdW-DF2": 5.99, "r²SCAN+rVV10": 6.42, "optB88-vdW": 5.72, "RPBE": 9.73, "range": "4.01 eV, 58% of their mean size (0.70 eV without RPBE)", "signs": "agree"}, "mean_of_all_copies_eV": {"rev-vdW-DF2": 4.2, "r²SCAN+rVV10": 4.56, "optB88-vdW": 4.01, "RPBE": 6.91}, "in_rev-vdW-DF2": {"copies_by_their_bonds": {"C to 1 Ir; O to 1 Ir (×2)": 2, "C to 1 Ir (×2); O to 1 Ir (×2)": 2}, "bonds_to_the_slab_Å": {"C–Ir": "2.07 to 2.19", "O–Ir": "2.04 to 2.32"}, "to_the_nearest_other_copy_Å": "2.96", "mean_bader_charge_e": -0.5, "work_function_eV": 3.09, "largest_move_of_a_slab_atom_Å": 0.2, "structure_Å": "C 4.65 5.60 3.29; C 4.95 6.13 1.91; O 5.95 5.64 1.33; C 4.03 7.08 1.26; C 3.55 8.26 2.00; C 4.25 8.64 3.28; O 2.55 8.93 1.61; C 0.42 0.42 3.29; C 0.72 0.95 1.91; O 1.72 0.47 1.33; C -0.20 1.91 1.26; C -0.67 3.08 2.00; C 0.03 3.46 3.28; O -1.67 3.75 1.61; C 7.20 2.36 3.84; C 6.76 1.85 2.50; O 7.31 0.81 2.04; C 5.69 2.57 1.80; C 4.28 2.21 2.11; C 4.00 1.21 3.20; O 3.30 3.16 2.02; C 0.85 7.54 3.84; C 0.42 7.03 2.50; O 0.97 5.99 2.04; C -0.66 7.75 1.80; C -2.06 7.39 2.11; C -2.34 6.38 3.20; O -3.04 8.33 2.02"}}, {"copies": 5, "per_nm²": 4.6, "each_further_copy_eV": {"rev-vdW-DF2": 7.48, "r²SCAN+rVV10": 8.02, "optB88-vdW": 7.1, "RPBE": 9.38, "range": "2.28 eV, 29% of their mean size (0.92 eV without RPBE)", "signs": "agree"}, "mean_of_all_copies_eV": {"rev-vdW-DF2": 4.85, "r²SCAN+rVV10": 5.26, "optB88-vdW": 4.62, "RPBE": 7.4}, "in_rev-vdW-DF2": {"copies_by_their_bonds": {"O to 1 Ir": 2, "C to 2 Ir; H to 1 Ir; O to 1 Ir (×2)": 1, "C to 1 Ir; O to 1 Ir (×2)": 1, "C to 1 Ir (×2); O to 1 Ir (×2)": 1}, "bonds_to_the_slab_Å": {"C–Ir": "2.10 to 2.43", "H–Ir": "1.81", "O–Ir": "1.98 to 2.13"}, "to_the_nearest_other_copy_Å": "2.58 to 2.95", "mean_bader_charge_e": -0.48, "work_function_eV": 4.67, "largest_move_of_a_slab_atom_Å": 0.27, "structure_Å": "C 4.14 7.86 6.26; C 5.05 8.76 5.44; O 6.09 9.20 5.95; C 4.61 9.04 4.09; C 5.26 9.83 3.16; C 6.54 10.52 3.44; O 4.65 10.04 2.02; C 4.68 1.02 6.19; C 4.17 0.42 4.89; O 3.53 -0.65 5.00; C 4.40 1.00 3.59; C 5.22 2.05 3.24; C 6.01 2.87 4.23; O 5.43 2.43 2.00; C 1.34 7.42 2.87; C 1.24 8.21 1.62; O 2.26 8.83 1.26; C -0.09 8.50 0.96; C -0.43 9.78 1.71; C -0.94 9.75 3.09; O -0.05 10.89 1.26; C -1.85 3.25 2.26; C -0.43 3.21 1.80; O 0.02 2.11 1.34; C 0.45 4.36 2.11; C 1.71 3.92 2.74; C 1.82 3.93 4.24; O 2.67 3.46 2.08; C 8.04 6.49 3.34; C 7.56 6.77 1.92; O 7.13 8.10 1.90; C 6.42 5.85 1.38; C 5.11 6.29 1.90; C 4.68 5.75 3.23; O 4.34 7.08 1.32"}}], "denser_layers": "The search stopped once further copies bound over 3.5 eV more weakly than a lone one on PET-MAD. Beyond 4 in the cell further copies bind over 3.5 eV more weakly than a lone one in rev-vdW-DF2, so those rows are forced packings. A real layer may saturate well before that.", "whether_the_methods_agree_on_further_copies": {"margin_eV": 0.05, "on_each_member's_sign": {"agree": 5, "disagree": 0}, "on_each_pair's_order": {"agree": 9, "disagree": 1}}, "run_times": ["a search for a fragment's layers with the learned potential PET-MAD (156 atoms): 4,187 s on 16 vCPUs (AMD EPYC).", "anneals by molecular dynamics, and relaxations with a learned potential, and not DFT, 5 runs (86 to 142 atoms): 70 to 105 s each on one shared H100.", "relaxations with a learned potential, and not DFT, 5 runs (86 to 142 atoms): 2 to 3 s each on one shared H100.", "rev-vdW-DF2 relaxation of a slab in our DFT code, 19 runs (72 to 142 atoms): 37 to 545 s each on 16 vCPUs (AMD EPYC, Intel Xeon).", "rev-vdW-DF2 single point on a slab in our DFT code, with a search for lower electronic states, 7 runs (72 to 142 atoms): 34 to 731 s each on 16 vCPUs (AMD EPYC).", "r²SCAN+rVV10 single point on a slab in our DFT code, with a search for lower electronic states, 6 runs (72 to 142 atoms): 273 to 432 s each on 16 vCPUs (AMD EPYC).", "optB88-vdW single point on a slab in our DFT code, with a search for lower electronic states, 6 runs (72 to 142 atoms): 71 to 122 s each on 16 vCPUs (AMD EPYC).", "RPBE single point on a slab in our DFT code, with a search for lower electronic states, 6 runs (72 to 142 atoms): 73 to 97 s each on 16 vCPUs (AMD EPYC)."]}